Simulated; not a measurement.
{"property": "capture of carriers at a defect's level", "host": "monoclinic HfO₂", "formula": "HfO2", "space_group": "P2_1/c", "defect": "F on a site of O next to a vacancy of O", "symbol": "F_O–v_O", "level": "(+2/+1)", "lies_on": "site 2 of O's 2 kinds (3 Hf at a mean 2.08 Å in the crystal) and site 2 of O's 2 kinds (3 Hf at a mean 2.08 Å in the crystal)", "method": "Every value is calculated by DFT, and not measured, in our plane-wave PAW DFT code. Each is under its method's name: the screened hybrid HSE06; DD-r²SCAN, which is r²SCAN with a share of 1/ε∞ = 0.22 of unscreened exact exchange; the middle-range hybrid HISS; or plain r²SCAN, whose gap is too narrow. The cell has 144 sites, on r²SCAN's lattice, with one mean-value k-point and smooth cutoffs centred on 510 eV (HSE06 and HISS) and 570 eV (DD-r²SCAN and r²SCAN). Each charge's start came from a search of many sites, shapes and spins in r²SCAN and HSE06, on an earlier build. HSE06 relaxed those starts. To find two states that a downhill path joins, one charge's structure is then given the other charge and relaxed. Each method relaxed both states at those spins, and followed each along the line through the minima, with closed shells kept unpolarised. Lower electronic states were searched for at both minima's structures, and not at the other points. The points take a looser SCF tolerance than the default, which moved a test's energy by under 0.2 meV. Where the carrier leaves its orbital on the defect, the difference of the two curves is extended as a straight line. Levels have Kumagai and Oba's correction (Phys. Rev. B 89, 195205), and count from that method's own band edges. The ions beyond the cell are added, as a second vibration that a point charge displaces, to the relaxation energies, Huang–Rhys factors, light, barriers and cross-sections. Cross-sections follow Alkauskas, Yan and Van de Walle (Phys. Rev. B 90, 075202), on each method's anharmonic curves. All take HSE06's electron–phonon coupling with the bands within 26 meV of the edge, uncorrected for the cell's charge, and a point charge's Sommerfeld factor at HSE06's harmonic mean mass. That analysis is by our own code. There is no spin–orbit coupling, dispersion term, vibrational entropy or narrowing of the gap by vibrations.", "lab_check": {"result": "This kind missed most of the marks that were set before it was compared with measurements. Only its levels passed. The figures are HSE06's, mostly for Si, Ge and GaN, and no gate oxide or silicon nitride was checked.", "levels": "Passed in HSE06 and DD-r²SCAN, and missed in the other two. 55 of 57 were found, and missed by 0.13 eV on average (10% of the gap), and by up to 0.67. DD-r²SCAN's missed by 0.13, HISS's by 0.18 and r²SCAN's by 0.28. Differences within a host missed by 0.14 eV, which is 90% of their mean size, though those over 0.2 eV had the right sign in 93% of pairs. The only three in oxides (Ga₂O₃ and ZnO) were all about 0.4 eV too shallow (34 to 71% of their depth). HSE06's gaps of GaN and AlN are 8% too narrow, and the other hybrids' 5 to 16% too wide. Oxides' gaps may be further off.", "relaxation_energies": "Missed. 20 were too large by 0.17 eV on average (53% of the measured mean), as an offset and not a factor, and the other hybrids' were larger still. In GaN about 0.07 eV of that comes from how the measured ones are defined. Changes within a host were good to 28%, and those over 0.1 eV had the right sign in 96% of pairs. Ten phonon energies were 37% too low, largely as they leave out the ions beyond the cell.", "light": "Missed. All 16 energies were too low, by 0.45 eV on average (17%; DD-r²SCAN's missed by 12% and HISS's by 11%) and by up to 1.3 in ZnO, though changes over 0.2 eV within a host all had the right sign. Ten widths in GaN were within 11% on average, but their order was unreliable.", "cross_sections": "Missed badly. 30 of 44 got a value. The 16 that release under three times their relaxation energy were off by a median factor of 10, and by up to 10⁵. The other 14 were off by a median factor of about 6,000, and by up to 10¹⁰ or more, nearly all too low, as were all 7 at attractive centres.", "barriers": "Missed. The cross-sections' own had a value for only 11, which missed by 0.02 eV on average, or as much as their size. Of the 16 classical barriers on the curves, 8 were under 0.1 eV, and the rest were 0.12 to 2.3 eV. So a high barrier or a small cross-section here doesn't show that the real capture is slow."}, "known_error": "A random sample, of 69 levels of 25 defects, was repeated in HSE06 in a cell about twice as large, at one k-point. In gaps over 2 eV the levels moved by 0.3% of the gap on average, the relaxation energies by 1.5% of their mean and the barriers by 5% of theirs. In narrower gaps those were 1.3%, 7% and 27%, the last mostly in a few cases. Cross-sections typically moved under twofold, but at worst by over 10⁵ (in Ge). By the later, fuller set of those repeats, about one in nine distances between the minima, and one in seven Huang–Rhys factors, moved by 10% or more. Searching 26 crossings in all coordinates changed their barriers by about 20% of their mean, and lowered 5 by over 0.1 eV. In a small cell, VASP's HSE06 repeated 172 sums of the two relaxation energies to 0.3% of their mean in the wider gaps, and to 0.5% in the narrower. In one more it ended in another electronic state, and was 55% higher. A barrier that rests on an extended curve is rough. Searching 61 defects again, with three times the random moves, found a lower state at 7 of their 183 stable charges (4%).", "definitions": "Q is the mass-weighted distance along the straight line from the higher charge's minimum (x = 0) to the lower's (x = 1). A charge's relaxation energy is its energy at the other's structure above its own minimum. Its phonon energy is from the cell's curvature along Q about that minimum, and its Huang–Rhys factor counts the phonons in its relaxation. A barrier on the curves is the least classical energy at which the two states meet, with the carrier at its band's edge. Tunnelling or a crossing off the line can make a real activation energy far lower, and a repulsive centre's field adds to it. Marcus's is (released − λ)²/4λ, for the mean relaxation energy λ, where the two are within twofold. A capture is inverted if it releases more than the final charge's relaxation energy. Light's energies are vertical ones, between the level and that band's edge. They're given where they lie in the gap and both charges keep the carrier on the defect, and don't show that it glows. A width is at half height, for a Gaussian. It takes one vibration along the line for all those in the cell, and so is narrower than they would give wherever soft and stiff ones both take part. A cross-section is for direct capture by many phonons alone, into one final structure, and is the coefficient over √(3kT/m), with the density-of-states mass. It leaves out capture through excited or hydrogen-like states, other vibrations, Auger capture and light, so a real one can be far larger. The carrier is taken to be in its band, though many oxides trap holes by themselves. A host's atom between the sites, with an empty site beside it, has sometimes just swung aside by about 1 Å, with its bonds whole. A small v is a vacancy.", "notes_with_values_in_HSE06_unless_they_name_another_method": ["In this host HSE06 traps a hole with no defect, about 0.11 eV from its band's edge. So a defect binds one only by as much as its level is deeper than that.", "Some of these results are doubtful; see the notes after them."], "band_gap_eV": {"HSE06": 5.72, "DD-r²SCAN": 6.58, "HISS": 6.58, "r²SCAN": 4.59}, "level_above_valence_band_eV": {"HSE06": 3.94, "DD-r²SCAN": 4.44, "HISS": 4.56, "r²SCAN": 3.2}, "distance_between_the_minima_u½Å": {"HSE06": 3.43, "DD-r²SCAN": 3.39, "HISS": 3.43, "r²SCAN": 3.34}, "longest_move_of_an_atom_Å": {"HSE06": 0.17, "DD-r²SCAN": 0.16, "HISS": 0.16, "r²SCAN": 0.16}, "part_of_each_relaxation_energy_from_ions_beyond_the_cell_eV": 0.28, "states": [{"charge": 2, "net_spin_μB": 1, "structure_in_HSE06": "One F lies on a 3-fold site of O, with 3 Hf at 2.16 to 2.34 Å and 4 O at 2.49 to 2.76 Å. A 3-fold site of O is empty, 2.68 Å from the F.", "relaxation_energy_eV": {"HSE06": 1.1, "DD-r²SCAN": 1.12, "HISS": 1.17, "r²SCAN": 1.03}, "phonon_energy_meV": {"HSE06": 25, "DD-r²SCAN": 25, "HISS": 25, "r²SCAN": 24}, "Huang_Rhys_factor": {"HSE06": 37.0, "DD-r²SCAN": 37.0, "HISS": 38.0, "r²SCAN": 34.0}}, {"charge": 1, "net_spin_μB": 0, "structure_in_HSE06": "One F lies on a 3-fold site of O, with 3 Hf at 2.15 to 2.29 Å and 5 O at 2.48 to 2.78 Å. A 3-fold site of O is empty, 2.75 Å from the F.", "relaxation_energy_eV": {"HSE06": 1.02, "DD-r²SCAN": 1.05, "HISS": 1.09, "r²SCAN": 0.94}, "phonon_energy_meV": {"HSE06": 23, "DD-r²SCAN": 24, "HISS": 24, "r²SCAN": 23}, "Huang_Rhys_factor": {"HSE06": 35.0, "DD-r²SCAN": 35.0, "HISS": 37.0, "r²SCAN": 32.0}}], "electron_capture": {"reaction": "F_O–v_O(+2) + e⁻ → F_O–v_O(+1)", "centre": "attractive", "energy_released_eV": {"HSE06": 1.78, "DD-r²SCAN": 2.14, "HISS": 2.02, "r²SCAN": 1.39}, "barrier_on_the_curves_eV": {"r²SCAN": 0.07}, "Marcus's_barrier_eV": {"HSE06": 0.12, "DD-r²SCAN": 0.26, "HISS": 0.17, "r²SCAN": 0.04}, "emitted_light_eV": {"HSE06": 0.76, "DD-r²SCAN": 1.09, "HISS": 0.92, "r²SCAN": 0.45}, "its_width_at_0_K_eV": {"HSE06": 0.46, "DD-r²SCAN": 0.47, "HISS": 0.48}, "absorbed_light_that_frees_the_carrier_eV": {"HSE06": 2.89, "DD-r²SCAN": 3.26, "HISS": 3.18, "r²SCAN": 2.42}, "doubts_on_the_cross_section": "An attractive centre often captures much faster through its hydrogen-like states.", "direct_multiphonon_cross_section_at_300_K_cm²": {"HSE06": 5.8e-17, "DD-r²SCAN": 1.2e-18, "HISS": 1.3e-17, "r²SCAN": 7.2e-16}, "its_range_among_the_hybrids_in_decades": 1.7, "in_HSE06": {"coupling_eV_per_u½Å": 0.0022, "coupling_taken_at": "F_O–v_O(+1)", "Sommerfeld_factor_at_300_K": 21.0, "coefficient_at_300_K_cm³_per_s": 5.4e-10, "cross_section_cm²": {"150 K": 4.3e-17, "450 K": 8.6e-17}, "its_activation_energy_near_300_K_eV": 0.02}}, "hole_capture": {"reaction": "F_O–v_O(+1) + h⁺ → F_O–v_O(+2)", "centre": "repulsive", "energy_released_eV": {"HSE06": 3.94, "DD-r²SCAN": 4.44, "HISS": 4.56, "r²SCAN": 3.2}, "barrier_on_the_curves_eV": {"DD-r²SCAN": "over 2.5", "HISS": "over 2.5"}, "Marcus's_barrier_eV": {"HSE06": 1.94, "DD-r²SCAN": "over 2.5", "HISS": "over 2.5", "r²SCAN": 1.25}, "emitted_light_eV": {"HSE06": 2.83, "DD-r²SCAN": 3.32, "HISS": 3.39, "r²SCAN": 2.17}, "its_width_at_0_K_eV": {"HSE06": 0.49, "DD-r²SCAN": 0.49, "HISS": 0.5, "r²SCAN": 0.48}, "absorbed_light_that_frees_the_carrier_eV": {"HSE06": 4.96, "DD-r²SCAN": 5.49, "HISS": 5.65, "r²SCAN": 4.14}, "doubts_on_the_cross_section": "In HSE06 the capture releases over three times its relaxation energy, where one vibration gives far too little, and other routes usually take over. The coupling along the line is very weak, as it is where symmetry forbids it, so other vibrations, or a band just past the edge, may carry the capture.", "direct_multiphonon_cross_section_at_300_K_cm²": {"HSE06": "under 1e-24", "DD-r²SCAN": "under 1e-24", "HISS": "under 1e-24", "r²SCAN": "under 1e-24"}, "in_HSE06": {"coupling_eV_per_u½Å": 0.0019, "coupling_taken_at": "F_O–v_O(+2)", "Sommerfeld_factor_at_300_K": 0.0014}}, "agreement_between_methods": {"the_level_lies": {"in the gap's upper half": "HSE06, DD-r²SCAN, HISS and r²SCAN"}, "the_lower_barrier_on_the_curves_is": {"the electron's": "HSE06, DD-r²SCAN, HISS and r²SCAN"}, "the_electron's_capture_is": {"inverted": "HSE06, DD-r²SCAN, HISS and r²SCAN"}, "the_hole's_capture_is": {"inverted": "HSE06, DD-r²SCAN, HISS and r²SCAN"}, "range_of_λ_among_the_hybrids_as_percent_of_its_mean": 6}, "atoms_in_HSE06": {"orbital_that_takes_the_carrier": "By Löwdin's projections at x = 0.5 and one k-point, which can make like atoms differ, it has 28% on Hf1 (mostly d), 26% on Hf2 (mostly d) and 23% on Hf4 (mostly d), and 3% on the half of the atoms that is furthest from the defect.", "bonds_and_near_distances_that_change_most_Å_from_+2_to_+1": ["Hf2–Hf1 4.085 → 3.805", "Hf4–Hf2 3.605 → 3.381", "O12–Hf2 2.108 → 2.299", "Hf4–Hf1 3.442 → 3.289", "Hf1–O11 2.187 → 2.292", "Hf1–O10 2.084 → 2.163", "Hf4–O9 2.038 → 2.116", "Hf6–O1 2.241 → 2.176", "Hf5–F1 2.343 → 2.287"], "shortest_distances_between_a_vacancy's_neighbours_Å": ["Hf–Hf 3.44 → 3.29 (3.31 in the perfect crystal)", "Hf–Hf 3.61 → 3.38 (3.41 in the perfect crystal)", "Hf–Hf 4.08 → 3.81 (3.91 in the perfect crystal)"], "columns": "atom | place at x = 0, in Å from the defect's middle | move to x = 1, in Å | moments at x = 0 and 1, in μB | Bader charges likewise", "nearest_atoms": ["F1 | 0.23 -0.43 -1.25 | 0.02 0.01 -0.07 | 0.02 0.00 | -0.83 -0.83", "Hf1 | 1.58 1.54 1.54 | -0.12 -0.06 -0.02 | 0.28 0.00 | 2.48 2.40", "Hf2 | -1.46 -1.16 2.00 | 0.10 0.12 -0.07 | 0.21 0.00 | 2.63 2.36", "Hf3 | 2.05 -1.58 -1.07 | 0.00 0.00 0.00 | 0.01 0.00 | 2.78 2.78", "Hf4 | -1.05 1.23 -0.67 | 0.01 -0.05 0.07 | 0.21 0.00 | 2.58 2.33", "Hf5 | -0.56 -1.14 -3.34 | 0.00 0.01 0.00 | 0.00 0.00 | 2.78 2.78", "O1 | -2.35 -0.04 0.38 | -0.12 0.00 -0.03 | 0.04 0.00 | -1.45 -1.43", "O2 | 0.74 2.08 -0.34 | 0.00 0.01 -0.03 | 0.03 0.00 | -1.39 -1.38", "O3 | -2.00 0.05 -2.27 | 0.00 -0.01 0.00 | 0.00 0.00 | -1.41 -1.41", "O5 | -0.60 -0.34 3.74 | -0.01 -0.04 0.04 | 0.02 0.00 | -1.38 -1.38", "O6 | 0.29 2.93 2.25 | 0.01 0.04 -0.01 | 0.01 0.00 | -1.37 -1.37", "O7 | 0.33 -2.10 2.19 | 0.01 -0.03 0.02 | 0.02 0.00 | -1.37 -1.37", "O8 | 0.76 -2.99 -0.37 | 0.00 0.00 0.00 | 0.00 0.00 | -1.35 -1.36", "Hf6 | -3.17 -1.53 -1.09 | 0.00 0.01 0.00 | 0.01 0.00 | 2.77 2.77", "O9 | -1.65 2.58 -2.07 | 0.01 0.00 0.01 | 0.01 0.00 | -1.39 -1.40", "O10 | 3.05 2.63 0.55 | -0.02 -0.02 0.00 | 0.01 0.00 | -1.39 -1.40", "O11 | 2.64 2.56 3.15 | -0.01 -0.01 0.01 | 0.01 0.00 | -1.40 -1.41", "O12 | -2.46 -2.61 3.16 | -0.02 -0.02 0.01 | 0.01 0.00 | -1.39 -1.40"]}, "curves_in_HSE06": {"columns": "x | Q in u½Å | the cell's energy in eV above its own minimum, of F_O–v_O(+2) | of F_O–v_O(+1). Brackets mark a point that the curve leaves out, as one charge's electrons are changing their state there or before it, and a dash one that wasn't obtained.", "points": ["-1.67 | -5.72 | 2.607 | –", "-1.24 | -4.27 | 1.413 | (3.323)", "-0.83 | -2.85 | 0.611 | 2.355", "-0.41 | -1.41 | 0.145 | 1.444", "0.00 | 0.00 | 0.000 | 0.739", "0.25 | 0.86 | 0.052 | 0.420", "0.50 | 1.72 | 0.207 | 0.189", "0.75 | 2.57 | 0.462 | 0.048", "1.00 | 3.43 | 0.816 | 0.000", "1.43 | 4.91 | 1.654 | 0.145", "1.87 | 6.42 | 2.817 | 0.608", "2.31 | 7.93 | 4.287 | 1.410", "2.76 | 9.48 | 6.121 | 2.612"]}, "host_crystal": {"primitive_cell_Å": ["5.1136 0.0000 -0.0068", "0.0000 5.1816 0.0000", "-0.8647 0.0000 5.2237"], "supercell_matrix": [[-1, 2, -1], [1, 2, 1], [2, -1, -1]], "nearest_image_Å": 12.4, "means_over_directions_in_r²SCAN": {"optical_permittivity": 4.55, "static_permittivity": 17.6, "mean_longitudinal_optical_phonon_meV": 83}, "masses_of_one_band_and_valley_in_HSE06": {"electron": {"density_of_states": 1.6, "harmonic_mean": 1.3}, "hole": {"density_of_states": 3.1, "harmonic_mean": 2.7}}}, "notes_on_the_results": {"notes_with_values_in_HSE06_unless_they_name_another_method": ["This F_O–v_O(+1) lies 0.16 eV above the lowest that was found at that charge, which lies on site 1 of O's 2 kinds (4 Hf at a mean 2.20 Å in the crystal) and site 2 of O's 2 kinds (3 Hf at a mean 2.08 Å in the crystal). The level between the two charges' lowest states, which needs a change of site, is at 3.78 eV from the valence band's edge.", "In the search for starts this pair at +2 lay above its separated parts at every Fermi level, so there it isn't bound, and would last only while they can't move."]}, "run_times": ["HSE06 relaxation and search for lower electronic states in our DFT code, 4 runs (143 atoms): 29 to 34 s each on one H100.", "HSE06 in our DFT code: both charges' relaxations, the points of both curves, and the searches for lower electronic states (143 atoms): 232 s on one H100.", "HSE06 relaxation of the perfect supercell, and band edges in the primitive cell, in our DFT code (144 atoms): 19 s on one H200.", "HSE06 electron–phonon couplings with the band edges in our DFT code (143 atoms): 157 s on one H100.", "DD-r²SCAN in our DFT code: both charges' relaxations, the points of both curves, and the searches for lower electronic states (143 atoms): 308 s on one H100.", "DD-r²SCAN relaxation of the perfect supercell, and band edges in the primitive cell, in our DFT code (144 atoms): 26 s on one H200.", "HISS in our DFT code: both charges' relaxations, the points of both curves, and the searches for lower electronic states (143 atoms): 301 s on one H100.", "HISS relaxation of the perfect supercell, and band edges in the primitive cell, in our DFT code (144 atoms): 49 s on one H200.", "r²SCAN in our DFT code: both charges' relaxations, the points of both curves, and the searches for lower electronic states (143 atoms): 2,694 s on 32 vCPUs (AMD EPYC 9755).", "r²SCAN relaxation of the perfect supercell, and band edges in the primitive cell, in our DFT code (144 atoms): 21 s on 32 vCPUs (AMD EPYC)."]}